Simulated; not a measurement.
{"formula": "InSb2Se", "space_group": "C2/m", "property": "effective masses", "method": {"name": "HSE06 with spin–orbit coupling and without phonons, as the bare bands' conductivity masses, averaged over each edge's carriers at 300 K", "program": "dft"}, "notes": ["Coordinates of k are in the reciprocal axes of the conventional cell."], "caution": "Some of these results are doubtful; see the notes after them.", "values": {"electron_mass_mₑ": 0.28, "electron_mass_in_the_lightest_direction_mₑ": 0.14, "electron_mass_in_the_heaviest_direction_mₑ": 0.74, "electron_density_of_states_mass_mₑ": 0.34, "effective_density_of_conduction_states_at_300_K_per_cm3": 4.9e+18, "hole_mass_mₑ": 0.32, "hole_mass_in_the_lightest_direction_mₑ": 0.13, "hole_mass_in_the_heaviest_direction_mₑ": 1.4, "hole_density_of_states_mass_mₑ": 0.76, "effective_density_of_valence_states_at_300_K_per_cm3": 1.7e+19}, "structure": {"cell": {"a": 14.189, "b": 4.156, "c": 9.958, "beta": 121.7}, "sites": [["In", "4i", 0.1272, 0, 0.3783], ["Sb", "4i", 0.1038, 0, 0.8518], ["Sb", "4i", 0.3851, 0, 0.9432], ["Se", "4i", 0.3334, 0, 0.4295]], "relaxed_in": "r²SCAN+rVV10", "starting_structure": "a calculated one from the Alexandria database"}, "ground_state": {"method": "r²SCAN+rVV10", "program": "dft", "energy_above_hull_meV_per_atom": 63, "magnetic_order": "none"}, "notes_on_the_results": {"notes": ["Electrons at 300 K, from the DFT code's levels in HSE06, with spin–orbit coupling. The sums are on a k-mesh of 12,288 points, which is filled where there are carriers. HSE06's levels were found at 459 distinct points, and give a gap of 0.17 eV. The electrons lie in one valley at the zone-boundary point k = (1, 0, −0.5).", "Over all their valleys, the conductivity mass is 0.14 mₑ at 2° from a, 0.44 along b and 0.74 at 2° from the normal to the ab plane, with a harmonic mean of 0.28. Within the layers the mass runs from 0.44 mₑ along b to 0.60 at 12° from the normal to the ab plane, with a harmonic mean of 0.51. The density-of-states mass is 0.34 mₑ, and so the complexity factor is 1.3, which is that mass over the conductivity mass's harmonic mean in all three directions, both unrounded, to the power 3/2. Among the calculated states within 0.1 eV of the edge, the next band lies at least 0.71 eV higher at the same wavevector.", "By our limits, HSE06 was made self-consistent on a thinned k-mesh here. In our tests such a mesh left light masses up to 7% off where the direct gap was under 0.8 eV.", "Holes at 300 K, from the DFT code's levels in HSE06, with spin–orbit coupling. The sums are on a k-mesh of 14,400 points, which is filled where there are carriers. HSE06's levels were found at 692 distinct points, and give a gap of 0.16 eV. The holes lie in one valley that takes in k = (0, 0.07, 0.5) and the points equivalent to it.", "Over all their valleys, the conductivity mass is 0.13 mₑ at 14° from the normal to the bc plane, 0.90 at 14° from c and 1.36 along b, with a harmonic mean of 0.32. Within the layers the mass runs from 0.38 mₑ at 12° from the normal to the ab plane to 1.36 along b, with a harmonic mean of 0.59. The density-of-states mass is 0.76 mₑ, and so the complexity factor is 3.6, which is that mass over the conductivity mass's harmonic mean in all three directions, both unrounded, to the power 3/2. Among the calculated states within 0.1 eV of the edge, the next band lies at least 0.67 eV lower at the same wavevector.", "The remaining notes are on the crystal's structure and ground state.", "The crystal's relaxation moved far from the starting structure.", "The crystal's relaxation began in space group P-1 with 8 atoms in the primitive cell, and ended within 0.03 Å of the higher symmetry of space group C2/m.", "The ground state's bands, in r²SCAN+rVV10, touch or overlap only slightly, and that functional can close a real gap."], "on_the_method": {"known_error": "We have no test on so narrow a gap, and in our tests on 15 crystals without moments and with gaps over 1 eV, HSE06's electron masses were typically 10% from the measured ones, while holes' are less sure."}}, "run_times": {"this_property": ["HSE06 single point with band energies, 2 runs (8 atoms, 72 k-points): 29 s (bands at 9 k-points) and 34 s (bands at 7 k-points) on 16 vCPUs.", "r²SCAN single point with band energies, 2 runs (8 atoms, 30 k-points): 17 s (bands at 61 k-points) and 19 s (bands at 60 k-points) on 4 vCPUs (AMD EPYC).", "r²SCAN single point with band energies (8 atoms, 30 k-points, bands at 121 k-points): 10 s on 16 vCPUs (AMD EPYC).", "HSE06+SOC single point with band energies, 107 runs (8 atoms, 36 k-points): from 2.7 min (bands at 12 k-points) to 9.0 min (bands at 11 k-points) on 16 vCPUs, summing to 7.8 h.", "Together these used 125 vCPU-hours."]}}